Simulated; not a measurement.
{"formula": "GdPd2Si2", "space_group": "I4/mmm", "property": "altermagnetism and spin splitting", "method": {"name": "r²SCAN", "program": "dft", "known_error": "Its classing of a given order agreed with a second analysis for all 137 antiferromagnets in our tests, so it is as sure as the calculated order and structure."}, "notes": ["In the calculated order, spins are opposed in half of the Gd–Gd pairs at 4.16 Å and in half at 5.77 Å. The real crystal's pattern can be another.", "The remaining notes are on the crystal's structure and ground state.", "r²SCAN can choose the wrong magnetic order in a metal."], "caution": "The crystal's structure or ground state is in some doubt; see the notes after the results.", "structure": {"cell": {"a": 4.16, "c": 9.922}, "sites": [["Gd", "2a", 0, 0, 0], ["Pd", "4d", 0, 0.5, 0.25], ["Si", "4e", 0, 0, 0.3822]], "relaxed_in": "r²SCAN", "starting_structure": "a calculated one from the Materials Project"}, "values": {"is_altermagnet": false, "largest_spin_moment_within_a_sphere_μB": 7.11}, "ground_state": {"method": "r²SCAN", "program": "dft", "energy_above_hull_meV_per_atom": 0, "magnetic_order": "antiferromagnetic"}, "notes_on_the_results": {"notes": ["It isn't an altermagnet, since a translation takes one spin's atoms to the other's, which makes the two spins' bands the same at every k-point. None of the orders that were searched is one.", "The remaining notes are on the crystal's structure and ground state.", "Learned potentials relaxed some other structures of this formula and put them higher, and DFT didn't calculate them, so one may still be lower."]}}